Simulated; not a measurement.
{"formula": "Cu2CdSnSe2S2", "space_group": "Fmm2", "property": "point defect", "of": {"defect": "Sn vacancy"}, "method": {"name": "HSE06 supercell at one k-point, with the atoms held where r²SCAN left them after a search in PBEsol, and corrected for its size", "program": "VASP 6.6.1, with our DFT code for the band gap and the permittivities, and pydefect 0.10.1 for the correction"}, "notes": ["Charges from +2 to −4 were calculated, in a supercell of 48 atoms whose images lie 10.6 Å apart. There, at one mean-value k-point, away from Γ, VASP relaxed 38 defect structures with PBEsol, and then, with r²SCAN, the best at each charge that the defect held. A relaxation stops, often at its first step in the second functional, once it is predicted to gain under 4 meV more in the first or 8 meV in the second, and that gain is counted. One that runs out of steps may have up to 50 meV left. The size correction (after Kumagai and Oba) uses a static permittivity of 12.5 to 12.8 by axis, from our DFT code's perturbation theory with r²SCAN. That functional gives this crystal a direct gap of only 0.19 eV, so the permittivity is a rough one, from a coarse k-mesh that avoids the points of high symmetry.", "The remaining notes are on the crystal's structure and ground state.", "r²SCAN puts Cu's and Ag's filled d levels too high, so such a compound's gap is typically 0.6 to 1.1 eV too narrow, and can close."], "caution": "Some of these results are doubtful; see the notes after them.", "values": {"host_band_gap_eV": 0.86}, "structure": {"cell": {"a": 8.08, "b": 8.071, "c": 11.194}, "sites": [["Cu", "8b", 0.25, 0.25, 0], ["Cd", "4a", 0, 0, 0.2282], ["Sn", "4a", 0, 0, 0.7345], ["Se", "8d", 0.2464, 0, 0.8776], ["S", "8c", 0, 0.2393, 0.5976]], "relaxed_in": "r²SCAN", "starting_structure": "a calculated one from the Open Quantum Materials Database"}, "ground_state": {"method": "r²SCAN", "program": "our DFT code", "energy_above_hull_meV_per_atom": 20, "magnetic_order": "none"}, "notes_on_the_results": {"notes": ["VASP then ran HSE06 on six of the defect's structures and on the perfect cell, with the atoms held. Those are the states that were stable in r²SCAN or might become so, and the hybrid hasn't tested any other charge. The valence-band top is the perfect cell's highest level, moved by r²SCAN's step from its k-point to the true top, and the gap of 0.9 eV is HSE06's by our DFT code. These values leave out spin–orbit coupling, which narrows the ground state's gap by 0.02 eV.", "As the Fermi level rises through the gap, the defect's charge goes from +2 to +1, then 0, then −1. (+2/+1) lies 0.17 eV above the valence-band top and 0.69 eV below the conduction-band bottom. (+1/0) lies 0.57 eV above the valence-band top and 0.29 eV below the conduction-band bottom. (0/−1) lies 0.72 eV above the valence-band top and 0.14 eV below the conduction-band bottom.", "Counting from the valence-band top, the study from r²SCAN's energies, in the same gap, has (+2/+1) at 0.29 eV; (+1/0) at 0.65 eV; (0/−2) at 0.76 eV.", "At a charge of −1, with one unpaired electron and 33% of the atoms' spin on one Se, one Se atom nearby moves 1.0 Å towards the site, and then has 1 S at 2.31 Å, 1 Cu at 2.40 Å and 1 Cd at 2.61 Å. At a charge of 0, one Se atom nearby moves 3.0 Å, into the empty site, and then has 2 S at 2.47 Å and 1 Se at 2.63 Å. At a charge of +1, with one unpaired electron and 70% of the atoms' spin on two Se and two S, one Se atom nearby moves 2.7 Å, into the empty site, and then has 2 S at 2.40 to 2.43 Å and 1 Se at 2.60 Å. At a charge of +2, one Se atom nearby moves 2.5 Å, into the empty site, and then has 2 S at 2.33 Å and 1 Se at 2.57 Å.", "At a charge of −2 or above, the vacancy's holes can bond the anions around it in many ways. So further starting structures brought those anions together, or moved one towards the empty site. The most promising new structures, if any, were also relaxed in r²SCAN, and count where it finds them clearly lower. A still lower one isn't ruled out. That near the valence-band top, and at so high a charge, (+2/+1) may not lie in the gap at all, given the error of the correction for the cell's size. Not every starting structure settled in the search for a distortion that traps an electron at a charge of +2, so a lower state at a charge of +1 may have been missed.", "At a charge of 0, +1 and +2 it has in effect become Se on Sn's site beside a vacancy of Se. No barrier to that change was calculated, so a plain vacancy may persist, with other levels. Only the nearest neighbours are listed, so longer bonds may be left out.", "The charge 0 is stable by only 0.08 eV, which is within this method's error, so it may not be stable at all."], "on_the_method": {"known_error": "This sort of defect wasn't checked systematically, but donors' levels deeper than 0.1 eV were 0.3 eV from measured ones on average, and anion vacancies' 0.5 eV."}}, "run_times": {"this_property": ["Our DFT code, r²SCAN single point (8 atoms, 4×4×4 k-mesh): 8 s on 4 vCPUs (AMD EPYC).", "Our DFT code, HSE06 single point with band energies, 2 runs (8 atoms, 75 k-points): 71 s (bands at 2 k-points) and 96 s (bands at 4 k-points) on 16 vCPUs (AMD EPYC).", "Our DFT code, HSE06 single point (8 atoms, 75 k-points): 55 s on 16 vCPUs (AMD EPYC).", "Our DFT code, r²SCAN single point with band energies (8 atoms, 5×5×5 k-mesh, bands at 4 k-points): 13 s on 4 vCPUs (AMD EPYC).", "Our DFT code, r²SCAN DFPT permittivity and Born charges with their ground state (8 atoms, 4×4×4 k-mesh): 3.3 min on 16 vCPUs (AMD EPYC).", "Our DFT code, r²SCAN DFPT Γ-point phonons with their ground state (8 atoms, 4×4×4 k-mesh): 11 min on 16 vCPUs (AMD EPYC).", "pydefect, finite-size charge corrections, 47 runs: 2 to 3 s each on 4 vCPUs, summing to 2.1 min.", "Its runs, timed or not, include those on the perfect crystal, and the semilocal search for the defect's structures."]}}